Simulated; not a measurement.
{"formula": "AgAuBr2", "space_group": "C2/m", "property": "spin–orbit splittings at the band edges", "method": {"name": "r²SCAN with spin–orbit coupling", "program": "dft", "known_error": "In our tests on 11 semiconductors with no atom heavier than tellurium, r²SCAN's split-off energies were typically 5% under the measured ones (in Carrier and Wei, arXiv:cond-mat/0403409), while its gaps are usually too narrow, and its spin splittings have had only one test against measurement (Sakano et al., arXiv:1205.3005)."}, "notes": ["The bands, and so the gap, were made self-consistent with spin–orbit coupling, with no atom moved.", "The crystal has an inversion, which with time reversal keeps every level twofold, so no band's spins are split.", "Coordinates of k are in the reciprocal axes of the conventional cell.", "The remaining notes are on the crystal's structure and ground state.", "r²SCAN+rVV10 puts Cu's and Ag's filled d levels too high, so such a compound's gap is typically 1 to 2 eV too narrow, and can close.", "With spin–orbit coupling a gap in r²SCAN+rVV10 is usually too narrow, so it needn't be nearer the real one than the gap without."], "values": {"r²SCAN_gap_without_the_coupling_eV": 2.13, "r²SCAN_gap_with_the_coupling_eV": 2.03, "valence_top_at": "zone-boundary point k = (1, 0, 0)", "conduction_bottom_at": "near k = (0.13, 0.46, −0.46)", "valence_spin_splitting_meV": 0, "valence_spin_splitting_coefficient_α_eV_Å": 0, "conduction_spin_splitting_meV": 0, "conduction_spin_splitting_coefficient_α_eV_Å": 0}, "structure": {"cell": {"a": 12.477, "b": 3.875, "c": 4.48, "beta": 94.15}, "sites": [["Ag", "2a", 0, 0, 0], ["Au", "2d", 0, 0.5, 0.5], ["Br", "4i", 0.3434, 0, 0.7906]], "relaxed_in": "r²SCAN+rVV10", "starting_structure": "a calculated one from the Alexandria database"}, "ground_state": {"method": "r²SCAN+rVV10", "program": "dft", "energy_above_hull_meV_per_atom": 60, "magnetic_order": "none"}, "notes_on_the_results": {"notes": ["Without the coupling, neither edge is a threefold level that lies clear of the other bands, so no split-off energy is given."]}, "run_times": {"this_property": ["r²SCAN single point, 2 runs (4 atoms): 12 s (405 k-points) and 13 s (100 k-points) on 4 vCPUs (Intel Xeon).", "r²SCAN single point with band energies, 5 runs (4 atoms, 100 k-points): from 7 s (bands at 17 k-points) to 14 s (bands at 170 k-points) on 4 vCPUs (Intel Xeon), summing to 47 s.", "r²SCAN+SOC single point with band energies (4 atoms, 100 k-points, with a search for the band edges over many further k-points): 9 s on 16 vCPUs (Intel Xeon).", "Together these used 7.2 vCPU-minutes."]}}